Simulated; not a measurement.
{"formula": "C14H14CuN4O6", "space_group": "P-1", "property": "band gap and magnetic moments under pressure", "method": {"name": "r²SCAN+rVV10, from cells of slightly less and more volume with the shape and atoms relaxed, at 0 K", "program": "dft", "known_error": "In our tests of r²SCAN on nine mostly stiff crystals without moments, the gap's dE/d ln V was on average 1.0 eV from the measured one and its dE/dP 7 meV per GPa, though a soft crystal's error per GPa can be many times that, and those tests say nothing of a magnet's slopes."}, "notes": ["The remaining notes are on the crystal's structure and ground state.", "r²SCAN binds monovalent Cu in oxides too weakly against divalent Cu and the metal, by about 0.1 eV for each Cu atom in our test against measurement. So it makes Cu₂O unstable against CuO and Cu, though the real one is stable.", "Without a U, the gap in r²SCAN+rVV10 of a compound with moments on an open d shell can be several times too narrow.", "r²SCAN+rVV10 can choose the wrong magnetic order, or give one to a crystal that really has none."], "caution": "The crystal's structure or ground state is in some doubt; see the notes after the results.", "structure": {"cell": {"a": 5.875, "b": 7.974, "c": 8.51, "alpha": 78.41, "beta": 76.12, "gamma": 88.71}, "sites": [["Cu", "1a", 0, 0, 0], ["C", "2i", 0.1038, 0.7421, 0.5187], ["C", "2i", 0.1167, 0.3458, 0.9637], ["C", "2i", 0.1386, 0.6591, 0.9383], ["C", "2i", 0.2388, 0.5037, 0.9009], ["C", "2i", 0.2643, 0.9173, 0.249], ["C", "2i", 0.474, 0.5067, 0.8099], ["C", "2i", 0.4734, 0.1804, 0.5735], ["O", "2i", 0.0664, 0.9248, 0.2164], ["O", "2i", 0.2093, 0.2055, 0.9456], ["O", "2i", 0.245, 0.7994, 0.8953], ["N", "2i", 0.2955, 0.8362, 0.3931], ["N", "2i", 0.3332, 0.4914, 0.2657], ["H", "2i", 0.0431, 0.2711, 0.5347], ["H", "2i", 0.0504, 0.8091, 0.6213], ["H", "2i", 0.1621, 0.6149, 0.5643], ["H", "2i", 0.3494, 0.0901, 0.6649], ["H", "2i", 0.4209, 0.9793, 0.1607], ["H", "2i", 0.4138, 0.3107, 0.577], ["H", "2i", 0.4831, 0.1576, 0.4499]], "relaxed_in": "r²SCAN+rVV10", "starting_structure": "a measured one from the Crystallography Open Database"}, "values": {"gap_slope_with_pressure_meV_per_GPa": null, "gap_slope_with_log_volume_eV": null, "least_direct_gap_slope_with_log_volume_eV": null, "log_moment_slope_with_log_volume": null, "hydrostatic_bulk_modulus_GPa": null}, "ground_state": {"method": "r²SCAN+rVV10", "program": "dft", "energy_above_hull_meV_per_atom": 275, "band_gap_eV": 1.29, "magnetic_order": "ferromagnetic", "kind_of_order_is_decided_in_this_method": false}, "notes_on_the_results": {"notes": ["Under pressure the structure rearranges, with atoms moving by up to 0.14 Å, so the numbers that follow may be far off, and don't count as results. With 2% less and more volume (steps of 0.02 in ln V), and the shape and atoms relaxed, in the same magnetic order, the pressure changes by +0.27 and −0.23 GPa, which is a bulk modulus of 12.5 GPa. Each 1% of volume changes a by 0.41%, b by 0.07% and c by 0.72%, and the angles too. The r²SCAN+rVV10 gap changes by −18 meV when squeezed and by +16 meV when stretched, so dE/d ln V is 0.87 eV and dE/dP is −69.7 meV per GPa. The least direct gap changes by −18 meV when squeezed and by +16 meV when stretched, so its dE/d ln V is 0.85 eV and its dE/dP is −67.9 meV per GPa. The moments are too weak for a slope, at 0.029 μB per atom. From the squeezed cell to the stretched one, the integral of the spin density's size is 0.029, 0.029 and 0.029 μB per atom.", "The remaining notes are on the crystal's structure and ground state.", "Its volume ends 6% smaller than in the measured structure from which it began. The calculation leaves out thermal and zero-point expansion.", "The magnetic order is undecided, since the lowest states are too close to rank with confidence.", "The gap depends on the order: in r²SCAN+rVV10 and on the same k-points, another state, with opposed spins and no net moment, has a gap that is 0.13 eV wider."]}, "run_times": {"this_property": ["r²SCAN+rVV10 relaxation in a fixed cell, 11 runs (39 atoms, 112 k-points, spin-polarised): from 34 s (1 step) to 2.6 min (9 steps) on 16 vCPUs (AMD EPYC), summing to 21 min.", "r²SCAN+rVV10 single point with band energies, 3 runs (39 atoms, 112 k-points, spin-polarised): from 37 s (bands at 54 k-points) to 46 s (bands at 78 k-points) on 16 vCPUs (AMD EPYC), summing to 2.0 min.", "Together these used 6.0 vCPU-hours."]}}